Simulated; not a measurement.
{"material": "amorphous In₆₅Zn₂₂Zr₁₃ oxide", "family": "amorphous oxide semiconductors", "design": {"base": "In", "second": "Zr", "second_percent": 13, "third": "Zn", "third_percent": 22, "fourth": null, "fourth_percent": 0}, "nominal_atomic_percent": {"In": 26.48, "O": 59.27, "Zn": 8.96, "Zr": 5.3}, "method": "One cell of this glass, which learned potentials quenched from the melt and DFT then relaxed. One cell's values scatter about the glass's. Springs kept the hot anions from pairing. So fast a quench leaves more disorder than a real glass has, and the composition may really crystallise or unmix. VASP then calculated the cells in r²SCAN+rVV10 at one k-point, without spin. A cell counts as relaxed if no force is over 0.15 eV/Å. A learned potential proposes how the ions follow a strain or a field, and directions in which it slides are pinned. That can leave one cell's modulus a fifth too high. The moduli are Voigt's averages, an upper bound. Neighbours are counted within 1.32 times the cation's usual distance to its three nearest anions, and their means are over the cations. The mean bond length averages each kind of bond's median. The formation energy is from the elements' crystals and molecules, whose runs had their own cutoff and k-meshes, with no correction. The electrons' responses are plain r²SCAN's. The spectrum is of independent electrons on a finer mesh, with the empty bands raised by HSE06's shift. Tauc's line is fitted where α is 30,000 to 200,000 per cm, and no gap is given where it ends well below the cells' lowest transitions. The index is at 633 nm, from ε∞ in a finite field, with that spectrum's dispersion.", "check_against_measurements": {"summary": "Against measurements on dense films and bulk glasses of oxides and oxynitrides, this method's mean error, and its root-mean-square error in a change, were: density 1% low and 5% (45 cases); Young's modulus 18% low and 21% (29 cases); index 1% high and 3% (34 cases); dielectric constant κ 3% low and 37% (76 cases); Tauc gap 13% low and 23% (31 cases, and 1 with no value). Over amorphous materials of all sorts, they were 1% high and 2% for 50 bond lengths, and 1% high and 13% for 53 coordination numbers. No formation energy or thermal conductivity was compared.", "properties": {"density": {"bar": "met", "least_change_taken_as_resolved": "12%"}, "Young's modulus": {"bar": "missed, with an error in a change of 21% (23% among films), against a bar of 11% and 64% for predicting no change", "least_change_taken_as_resolved": "26%"}, "refractive index": {"bar": "missed, with an error in a change of 4.1% among films, against a bar of 3.5% and 19% for predicting no change", "least_change_taken_as_resolved": "7%"}, "dielectric constant κ": {"bar": "missed, with an error in a change of 37% (45% among films), against a bar of 15% and 90% for predicting no change", "least_change_taken_as_resolved": "57%"}, "mean bond length": {"bar": "missed, with an error in a change of 2.7% among films, against a bar of 2% and 22% for predicting no change", "least_change_taken_as_resolved": "4%"}, "mean coordination number": {"bar": "missed, with an error in a change of 13% (15% among films), against a bar of 10% and 69% for predicting no change", "least_change_taken_as_resolved": "17%"}}}, "atoms_in_the_cell": {"In": 26, "O": 58, "Zn": 9, "Zr": 5}, "density_g_per_cm3": 6.368, "mean_coordination": 5.275, "mean_bond_length_angstrom": 2.12, "formation_energy_ev_per_atom": -1.988, "failures": ["It gave no elastic constants. They came out unstable, which this method's noise can cause."], "structure_from_the_learned_potential": {"cubic_cell_side_angstrom": 10.905, "positions_angstrom": {"In": [[8.501, 4.617, 7.13], [7.175, 7.206, 1.587], [0.156, 3.286, 5.019], [10.364, 0.069, 6.373], [0.061, 3.668, 9.299], [2.719, 7.366, 2.729], [5.705, 10.39, 0.433], [0.549, 0.083, 9.305], [10.378, 6.75, 4.034], [3.085, 2.092, 10.339], [5.258, 9.696, 6.244], [4.538, 10.0, 3.17], [10.476, 1.639, 0.772], [2.677, 0.954, 6.035], [5.994, 1.501, 8.621], [7.54, 3.842, 10.903], [9.344, 6.468, 10.153], [4.559, 4.993, 0.067], [6.028, 7.313, 9.086], [7.867, 9.583, 3.861], [3.47, 6.59, 7.058], [3.665, 9.578, 8.848], [1.655, 4.616, 1.801], [5.513, 4.423, 7.583], [8.504, 9.937, 9.66], [5.925, 1.884, 5.43]], "O": [[7.109, 0.741, 4.053], [1.574, 0.93, 0.169], [9.316, 6.28, 5.801], [4.354, 2.552, 7.031], [2.139, 3.347, 9.066], [9.697, 1.717, 5.269], [5.094, 3.172, 3.969], [9.338, 10.628, 2.775], [1.108, 1.02, 7.481], [8.601, 5.533, 1.044], [4.422, 0.295, 4.846], [0.969, 9.837, 2.18], [10.084, 10.445, 0.116], [10.188, 1.82, 9.602], [2.021, 5.199, 6.579], [1.889, 7.572, 8.03], [6.343, 0.405, 6.938], [10.854, 2.008, 2.881], [4.461, 0.654, 1.658], [9.957, 10.037, 8.172], [4.337, 5.7, 8.849], [7.029, 6.119, 7.496], [0.542, 5.72, 9.241], [0.022, 4.742, 3.53], [2.18, 2.848, 5.246], [8.845, 4.511, 9.322], [1.97, 9.354, 10.002], [10.544, 4.188, 6.982], [2.766, 6.19, 0.544], [5.035, 8.815, 10.202], [6.062, 6.284, 3.048], [6.287, 6.171, 10.795], [6.637, 8.425, 5.28], [8.593, 2.471, 1.34], [0.797, 7.518, 5.533], [3.339, 3.437, 0.986], [0.147, 3.845, 0.668], [7.033, 3.203, 6.788], [4.726, 5.478, 5.789], [4.762, 8.13, 7.557], [1.172, 10.602, 5.063], [9.127, 9.396, 5.595], [8.215, 3.696, 3.721], [3.192, 10.018, 6.886], [2.91, 5.367, 3.239], [3.741, 8.276, 4.493], [0.66, 7.251, 2.424], [7.09, 0.473, 10.152], [5.957, 3.841, 1.363], [3.554, 8.933, 1.705], [4.296, 0.606, 9.577], [9.623, 7.18, 8.164], [7.334, 8.807, 8.292], [6.377, 9.314, 2.253], [8.91, 7.881, 2.92], [8.335, 8.257, 0.123], [10.896, 7.732, 10.87], [5.883, 3.389, 9.52]], "Zn": [[2.351, 10.205, 0.912], [2.563, 3.471, 7.248], [9.553, 4.283, 2.16], [0.415, 0.236, 3.414], [2.079, 8.926, 5.553], [5.434, 6.959, 4.684], [3.569, 4.256, 4.659], [6.513, 4.438, 3.203], [4.759, 2.488, 2.154]], "Zr": [[0.333, 6.299, 7.123], [1.677, 7.212, 10.043], [8.698, 1.773, 3.376], [8.323, 7.961, 6.782], [10.243, 8.903, 1.556]]}}, "structure_relaxed_by_dft": {"cubic_cell_side_angstrom": 10.894, "positions_angstrom": {"In": [[8.49, 4.598, 7.108], [7.171, 7.195, 1.586], [0.158, 3.285, 5.01], [10.353, 0.07, 6.367], [0.057, 3.663, 9.284], [2.73, 7.362, 2.728], [5.7, 10.376, 0.424], [0.56, 0.089, 9.291], [10.36, 6.74, 4.023], [3.104, 2.097, 10.336], [5.245, 9.675, 6.231], [4.547, 9.997, 3.168], [10.47, 1.64, 0.769], [2.678, 0.96, 6.034], [6.002, 1.493, 8.609], [7.532, 3.826, 10.888], [9.331, 6.454, 10.141], [4.549, 4.996, 0.074], [6.029, 7.309, 9.079], [7.86, 9.573, 3.853], [3.464, 6.589, 7.053], [3.657, 9.571, 8.839], [1.645, 4.621, 1.799], [5.503, 4.415, 7.584], [8.508, 9.918, 9.653], [5.91, 1.879, 5.424]], "O": [[7.093, 0.737, 4.043], [1.58, 0.939, 0.164], [9.299, 6.27, 5.793], [4.336, 2.54, 7.023], [2.139, 3.353, 9.076], [9.685, 1.718, 5.267], [5.088, 3.168, 3.969], [9.336, 10.625, 2.768], [1.1, 1.045, 7.468], [8.586, 5.522, 1.04], [4.412, 0.303, 4.837], [0.993, 9.826, 2.184], [10.087, 10.429, 0.118], [10.169, 1.816, 9.586], [2.022, 5.194, 6.562], [1.879, 7.574, 8.013], [6.328, 0.393, 6.925], [10.841, 2.012, 2.881], [4.46, 0.657, 1.652], [9.961, 10.02, 8.162], [4.322, 5.695, 8.847], [7.021, 6.103, 7.488], [0.547, 5.713, 9.221], [0.028, 4.741, 3.52], [2.177, 2.842, 5.232], [8.828, 4.498, 9.303], [1.962, 9.345, 9.993], [10.537, 4.181, 6.972], [2.761, 6.194, 0.548], [5.02, 8.799, 10.196], [6.057, 6.278, 3.044], [6.274, 6.171, 10.79], [6.636, 8.411, 5.276], [8.582, 2.47, 1.343], [0.791, 7.509, 5.521], [3.324, 3.442, 0.998], [0.143, 3.846, 0.657], [7.024, 3.174, 6.796], [4.724, 5.464, 5.795], [4.759, 8.118, 7.552], [1.175, 10.6, 5.063], [9.116, 9.391, 5.588], [8.213, 3.7, 3.735], [3.181, 10.012, 6.883], [2.911, 5.366, 3.237], [3.751, 8.273, 4.504], [0.669, 7.249, 2.422], [7.093, 0.471, 10.137], [5.947, 3.832, 1.356], [3.567, 8.926, 1.712], [4.301, 0.601, 9.57], [9.612, 7.171, 8.157], [7.326, 8.803, 8.279], [6.381, 9.308, 2.247], [8.902, 7.877, 2.911], [8.315, 8.247, 0.118], [10.876, 7.72, 10.857], [5.864, 3.376, 9.515]], "Zn": [[2.366, 10.206, 0.909], [2.543, 3.468, 7.25], [9.541, 4.28, 2.157], [0.414, 0.234, 3.414], [2.072, 8.919, 5.543], [5.439, 6.936, 4.69], [3.556, 4.255, 4.664], [6.5, 4.425, 3.198], [4.741, 2.491, 2.154]], "Zr": [[0.327, 6.29, 7.11], [1.676, 7.21, 10.031], [8.687, 1.772, 3.375], [8.309, 7.949, 6.77], [10.249, 8.897, 1.56]]}}, "run_times": ["melt and quench on the learned potential PET-MAD-S 1.6 (with VASP's single points, to correct its pressure), 6 runs (98 to 99 atoms): 3,049 to 5,677 s each on 16 vCPUs (AMD EPYC).", "r²SCAN+rVV10 relaxation in VASP, 6 runs (98 to 99 atoms): 990 to 6,385 s each on 16 vCPUs (AMD EPYC, Intel Xeon).", "r²SCAN response to a field in VASP, 4 runs (98 to 99 atoms): 2,425 to 4,797 s each on 16 vCPUs (AMD EPYC, Intel Xeon).", "r²SCAN+rVV10 force constants in VASP, 4 runs (98 to 99 atoms): 1,503 to 1,954 s each on 16 vCPUs (AMD EPYC, Intel Xeon).", "r²SCAN+rVV10 elastic constants in VASP, 5 runs (98 to 99 atoms): 2,624 to 4,177 s each on 16 vCPUs (AMD EPYC, Intel Xeon).", "HSE06 levels in VASP, 4 runs (98 to 99 atoms): 309 to 406 s each on 16 vCPUs (AMD EPYC).", "r²SCAN optical spectrum in VASP, 4 runs (98 to 99 atoms): 1,312 to 2,127 s each on 16 vCPUs (AMD EPYC, Intel Xeon).", "r²SCAN+rVV10 elastic constants in VASP, with no result: 2,899 s on 16 vCPUs (Intel Xeon)."]}